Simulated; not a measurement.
{"material": "amorphous Ba₀.₇Zr₀.₃O₁.₃ on GaN", "family": "amorphous insulators on GaN and silicon carbide", "design": {"channel": "GaN", "host": "Ba", "guest": "Zr", "share": 0.3, "nitrogen": 0}, "what": "one cell of amorphous Ba₀.₇Zr₀.₃O₁.₃", "formula": "Ba28Zr12O52", "method": "Quenched from the melt with the learned potential PET-MAD, which also gave the vibrations, and relaxed with its cell in r²SCAN (our DFT code). The gap with vibrations is from one snapshot, so its difference from the gap at rest is noisy. A gap is at Γ. It passes over one filled level for every 20 anions, and up to as many empty ones that are spread over fewer than ten atoms. The optical permittivity is from r²SCAN in VASP.", "check_against_measurements": {"summary": "Barriers for holes were compared with 18 photoemission values from three groups, mostly of simple oxides on GaN. A change of insulator within one group's values was 0.63 eV off, against 1.03 eV for predicting no change, but among the metal oxides alone it was hardly better than predicting no change. Barriers for electrons failed the same check (1.6 eV off, no better than no change), and oxynitrides, the interface's own dipole and the other properties are unchecked.", "properties": {"barrier for holes": {"bar": "missed, with an error in a change of 0.63 eV, where 0.5 was allowed and predicting no change gives 1.03", "least_change_taken_as_resolved": "0.65 eV"}}, "failed": {"barrier for electrons": "an error in a change of 1.63 eV, against a bar of 0.50 and 1.60 for predicting no change"}}, "known_limit": "Against 12 measured cases on GaN and SiC, ten of this method's conduction edges were within about 0.8 eV, as often high as low. MgO's was about 3 eV too low, and that of an oxide of Al and Ti 1.5 eV too high. So a change in the barrier for electrons between insulators was no better than predicting none.", "caveats": ["By our own rule, a cell is partly crystallised if its cations' strongest Bragg peak is over half a perfect crystal's. Glassy ones have 0.15 to 0.4 of it, and some lie between.", "The hybrid's gaps of these glasses can miss those of real films by about 2 eV either way. Silica's is 9.9 eV against a measured 8.9 (Afanas'ev and Stesmans, 2000), and MgO's barriers on GaN are 2.3 eV for holes and 0.1 for electrons, against a measured 1.2 and 2.8 (Supardan and colleagues, 2019)."], "quench_ps": 14.1, "partly_crystallised": false, "density_g_cm3": 4.975, "optical_permittivity_zz": 3.491, "gap_ev": {"r2scan": 3.158, "hse06": 4.037, "dielectric_dependent_pbe0": 5.062, "dielectric_dependent_pbe0_with_vibrations": 4.858}, "cations": {"Ba": {"anions_around": 5.571, "median_bond_angstrom": 2.699}, "Zr": {"anions_around": 4.917, "median_bond_angstrom": 2.022}}, "largest_force_left_ev_angstrom": 0.048, "structure_from_learned_potential": {"lattice_angstrom": [[12.473, 0.0, 0.0], [0.0, 12.473, 0.0], [0.0, 0.0, 12.473]], "sites_fractional": [["O", 0.6094, 0.3146, 0.8962], ["Ba", 0.5259, 0.622, 0.7246], ["O", 0.3327, 0.9366, 0.7319], ["O", 0.5482, 0.9881, 0.2951], ["O", 0.3293, 0.4847, 0.4297], ["O", 0.5798, 0.1865, 0.6639], ["O", 0.1808, 0.5462, 0.0283], ["Ba", 0.9327, 0.5374, 0.6605], ["Ba", 0.7524, 0.1007, 0.7587], ["Ba", 0.8382, 0.0409, 0.4133], ["O", 0.9025, 0.8558, 0.5079], ["O", 0.5536, 0.0141, 0.8459], ["Zr", 0.8019, 0.8462, 0.6478], ["Ba", 0.7091, 0.3735, 0.7326], ["Zr", 0.4154, 0.9408, 0.3628], ["O", 0.457, 0.8446, 0.4786], ["O", 0.7521, 0.8917, 0.2872], ["Ba", 0.2865, 0.6954, 0.4342], ["O", 0.7879, 0.9148, 0.0638], ["Ba", 0.1576, 0.9734, 0.2813], ["Zr", 0.4917, 0.2792, 0.5731], ["O", 0.3633, 0.5029, 0.8389], ["O", 0.7359, 0.98, 0.5869], ["O", 0.0856, 0.3834, 0.3358], ["O", 0.9384, 0.2803, 0.1576], ["Ba", 0.4557, 0.2086, 0.8472], ["O", 0.1268, 0.8459, 0.683], ["O", 0.3675, 0.1466, 0.0358], ["Ba", 0.7966, 0.7105, 0.1764], ["O", 0.1661, 0.6093, 0.2826], ["Ba", 0.7564, 0.2603, 0.0244], ["Ba", 0.2066, 0.0283, 0.5845], ["Ba", 0.495, 0.7302, 0.1703], ["O", 0.1895, 0.7279, 0.8804], ["O", 0.0725, 0.6386, 0.5021], ["O", 0.8798, 0.2656, 0.6346], ["Ba", 0.2602, 0.2756, 0.418], ["O", 0.9181, 0.463, 0.4631], ["Ba", 0.2738, 0.4667, 0.6406], ["O", 0.921, 0.6641, 0.9869], ["O", 0.9047, 0.448, 0.8589], ["Ba", 0.4963, 0.193, 0.2209], ["O", 0.1838, 0.2045, 0.2192], ["O", 0.3996, 0.7389, 0.8589], ["Zr", 0.2752, 0.7885, 0.7488], ["O", 0.0743, 0.1874, 0.4615], ["Ba", 0.6704, 0.8379, 0.9127], ["O", 0.688, 0.1268, 0.1647], ["O", 0.8816, 0.1697, 0.8983], ["O", 0.3168, 0.6797, 0.6436], ["O", 0.3355, 0.8452, 0.2663], ["Ba", 0.5537, 0.4758, 0.0222], ["Ba", 0.0156, 0.4237, 0.0366], ["O", 0.3146, 0.0567, 0.4061], ["O", 0.4827, 0.3949, 0.1947], ["O", 0.9318, 0.7351, 0.6798], ["O", 0.5585, 0.8967, 0.0804], ["Ba", 0.9375, 0.0536, 0.0553], ["Zr", 0.0451, 0.5374, 0.3671], ["O", 0.6306, 0.6428, 0.2999], ["O", 0.7835, 0.4618, 0.0663], ["Ba", 0.8083, 0.417, 0.2792], ["Zr", 0.9735, 0.3102, 0.5149], ["Zr", 0.212, 0.1597, 0.0649], ["O", 0.6792, 0.6553, 0.0155], ["Ba", 0.9994, 0.8113, 0.8544], ["Zr", 0.6741, 0.9692, 0.1696], ["O", 0.1505, 0.014, 0.0565], ["Ba", 0.2826, 0.4587, 0.194], ["O", 0.6623, 0.7712, 0.6524], ["Ba", 0.018, 0.2735, 0.7986], ["Ba", 0.6534, 0.7903, 0.4308], ["Zr", 0.3041, 0.6106, 0.934], ["O", 0.5375, 0.4283, 0.6081], ["Ba", 0.5216, 0.4759, 0.3804], ["O", 0.8285, 0.9098, 0.7898], ["O", 0.9837, 0.0702, 0.2603], ["O", 0.7115, 0.5612, 0.8051], ["O", 0.1406, 0.2604, 0.9697], ["O", 0.0813, 0.3846, 0.6158], ["Zr", 0.0173, 0.2243, 0.2822], ["O", 0.4941, 0.2666, 0.4164], ["O", 0.9457, 0.5762, 0.25], ["O", 0.1425, 0.8713, 0.4599], ["Ba", 0.095, 0.6946, 0.1182], ["Ba", 0.4002, 0.9449, 0.9568], ["Ba", 0.5262, 0.9688, 0.6498], ["O", 0.3905, 0.6003, 0.067], ["Zr", 0.0413, 0.7889, 0.5534], ["O", 0.8856, 0.2548, 0.378], ["O", 0.3426, 0.2568, 0.6215], ["Zr", 0.8011, 0.5635, 0.9411]]}, "structure_after_r2scan": {"lattice_angstrom": [[12.425, 0.093, 0.253], [0.093, 12.639, 0.036], [0.253, 0.036, 12.272]], "sites_fractional": [["O", 0.6136, 0.3049, 0.8956], ["Ba", 0.5243, 0.6236, 0.7186], ["O", 0.3243, 0.938, 0.731], ["O", 0.5453, 0.0059, 0.2835], ["O", 0.3228, 0.4849, 0.4314], ["O", 0.5787, 0.1869, 0.6607], ["O", 0.1833, 0.5484, 0.0269], ["Ba", 0.9336, 0.5417, 0.6669], ["Ba", 0.7464, 0.1043, 0.7677], ["Ba", 0.8192, 0.0461, 0.4064], ["O", 0.9028, 0.8616, 0.5053], ["O", 0.5471, 0.011, 0.8457], ["Zr", 0.8001, 0.8557, 0.6486], ["Ba", 0.7068, 0.3715, 0.7241], ["Zr", 0.4232, 0.9389, 0.3588], ["O", 0.4752, 0.8332, 0.4634], ["O", 0.739, 0.8806, 0.2883], ["Ba", 0.2849, 0.6985, 0.4307], ["O", 0.7937, 0.9005, 0.0602], ["Ba", 0.1619, 0.9805, 0.2855], ["Zr", 0.492, 0.2791, 0.5699], ["O", 0.3787, 0.5105, 0.8436], ["O", 0.7315, 0.9874, 0.59], ["O", 0.0838, 0.3857, 0.3359], ["O", 0.9438, 0.2809, 0.1546], ["Ba", 0.4548, 0.2041, 0.8472], ["O", 0.1218, 0.8436, 0.6866], ["O", 0.3689, 0.1435, 0.0392], ["Ba", 0.8001, 0.7072, 0.1682], ["O", 0.1666, 0.611, 0.2825], ["Ba", 0.7655, 0.2669, 0.0264], ["Ba", 0.1974, 0.0244, 0.5898], ["Ba", 0.5077, 0.7181, 0.1762], ["O", 0.1887, 0.7349, 0.8905], ["O", 0.0695, 0.6407, 0.5037], ["O", 0.879, 0.2677, 0.6403], ["Ba", 0.2579, 0.2741, 0.4221], ["O", 0.9146, 0.4686, 0.4705], ["Ba", 0.2731, 0.4691, 0.6414], ["O", 0.9187, 0.6556, 0.9798], ["O", 0.9039, 0.4415, 0.8612], ["Ba", 0.5047, 0.195, 0.2084], ["O", 0.1837, 0.2038, 0.2224], ["O", 0.4001, 0.7437, 0.8551], ["Zr", 0.2713, 0.7914, 0.7514], ["O", 0.0722, 0.1908, 0.4612], ["Ba", 0.6643, 0.831, 0.9068], ["O", 0.7073, 0.1132, 0.154], ["O", 0.8872, 0.165, 0.9], ["O", 0.3142, 0.6815, 0.6447], ["O", 0.342, 0.8514, 0.2603], ["Ba", 0.5485, 0.4737, 0.0093], ["Ba", 0.018, 0.4294, 0.0357], ["O", 0.3188, 0.0475, 0.4173], ["O", 0.4788, 0.3955, 0.1869], ["O", 0.9248, 0.7397, 0.6823], ["O", 0.559, 0.887, 0.0824], ["Ba", 0.9334, 0.0513, 0.061], ["Zr", 0.0452, 0.5381, 0.3696], ["O", 0.6486, 0.6208, 0.3051], ["O", 0.7811, 0.4645, 0.0701], ["Ba", 0.804, 0.4312, 0.2865], ["Zr", 0.9719, 0.3143, 0.5163], ["Zr", 0.2119, 0.163, 0.0645], ["O", 0.6735, 0.6522, 0.0156], ["Ba", 0.9897, 0.8134, 0.8607], ["Zr", 0.6744, 0.9605, 0.165], ["O", 0.1529, 0.0195, 0.0567], ["Ba", 0.2792, 0.4582, 0.1923], ["O", 0.66, 0.782, 0.6645], ["Ba", 0.0216, 0.2713, 0.7975], ["Ba", 0.6701, 0.7644, 0.4383], ["Zr", 0.3088, 0.6178, 0.9362], ["O", 0.5382, 0.4265, 0.5984], ["Ba", 0.5156, 0.4707, 0.3748], ["O", 0.8271, 0.9175, 0.7903], ["O", 0.9814, 0.074, 0.2656], ["O", 0.711, 0.5563, 0.802], ["O", 0.1506, 0.2667, 0.9656], ["O", 0.0816, 0.3859, 0.6123], ["Zr", 0.0149, 0.2264, 0.2838], ["O", 0.4935, 0.2643, 0.4105], ["O", 0.949, 0.578, 0.2507], ["O", 0.1455, 0.8678, 0.4605], ["Ba", 0.0963, 0.697, 0.1178], ["Ba", 0.3937, 0.9402, 0.9674], ["Ba", 0.5236, 0.9664, 0.6477], ["O", 0.3891, 0.6091, 0.0709], ["Zr", 0.0381, 0.7896, 0.555], ["O", 0.8814, 0.2621, 0.3822], ["O", 0.3424, 0.2644, 0.6256], ["Zr", 0.7987, 0.559, 0.939]]}, "run_times": ["r²SCAN and HSE06 on the channel's crystal in our DFT code (4 atoms): 11 s on 16 vCPUs (Intel Xeon).", "melt, quench and vibrations of the glass with PET-MAD, 6 runs (92 atoms): 1,248 to 2,220 s each on 4 vCPUs (AMD EPYC, Intel Xeon).", "r²SCAN relaxation of the glass in our DFT code, 6 runs (92 atoms): 288 to 543 s each on 16 vCPUs (AMD EPYC, Intel Xeon).", "levels of the glass in our DFT code, once with HSE06 and twice with dielectric-dependent PBE0, 6 runs (92 atoms): 293 to 688 s each on 16 vCPUs (AMD EPYC, Intel Xeon).", "melt and quench of the insulator on the channel with PET-MAD, 10 runs (276 atoms): 887 to 1,829 s each on 16 vCPUs (AMD EPYC, Intel Xeon).", "r²SCAN relaxation of the stack in our DFT code, 10 runs (366 atoms): 358 to 1,946 s each on 16 vCPUs (AMD EPYC, Intel Xeon)."]}